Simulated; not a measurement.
{"formula": "BaInF6", "space_group": "P2/c", "property": "magnetic ground state among collinear orders", "method": {"name": "r²SCAN", "program": "dft", "known_error": "On insulators without a U in our tests, it told rightly whether a magnet has a net moment or is an antiferromagnet in 124 of 135, missed measured ordered moments by 0.4 μB on average, and gave an order to 9 of 22 that really have none. Its competing phases and elements may have used any of our builds. Put on one zero, their energies agreed within 0.13 meV per atom in nine of ten, but about one magnetic run in fifty ended in another state."}, "notes": ["The moments are spins alone, and a site's is that within a sphere whose radius is about 0.4 of its atom's shortest bond.", "A label such as F1 counts that element's sites, in the structure's order.", "Where the moments lie on non-metals, the gap in r²SCAN can be far narrower than a hybrid functional's."], "caution": "Some of these results are doubtful; see the notes after them.", "structure": {"cell": {"a": 4.73, "b": 7.811, "c": 6.702, "beta": 97.64}, "sites": [["Ba", "2e", 0, 0.2233, 0.25], ["In", "2f", 0.5, 0.7561, 0.25], ["F", "4g", 0.1494, 0.4233, 0.6627], ["F", "4g", 0.2164, 0.0659, 0.6233], ["F", "4g", 0.4436, 0.2932, 0.0409]], "relaxed_in": "r²SCAN", "starting_structure": "a calculated one from the Alexandria database"}, "values": {"magnetic_order": "antiferromagnetic", "kind_of_order_is_decided_in_this_method": false, "net_moment_μB_per_formula_unit": 0.0, "site_moments_μB": {"F1": [0.46, -0.46]}, "list_of_orders_from_another_structure_or_filling": [{"order": "parallel spins", "energy_meV_per_magnetic_atom": 0}, {"order": "spins opposed in 1/3 of the F–F pairs at 2.72 Å and none at 2.76 Å", "energy_meV_per_magnetic_atom": 2.4}, {"order": "spins opposed in 1/9 of the F–F pairs at 2.72 Å and 2/3 at 2.76 Å", "energy_meV_per_magnetic_atom": 12.2}, {"order": "spins opposed in 5/9 of the F–F pairs at 2.72 Å and 2/3 at 2.76 Å", "energy_meV_per_magnetic_atom": 29}]}, "ground_state": {"method": "r²SCAN", "program": "dft", "energy_above_hull_meV_per_atom": 91}, "notes_on_the_results": {"notes": ["By their coarse meshes of k-points, the list's energies can be several meV off.", "The runs in the list of orders had another structure, spin state or filling of the orbitals than the ground state, so their energies don't measure the coupling of its spins.", "The crystal's relaxation began in space group R-3m with 8 atoms in the primitive cell, and didn't keep that symmetry.", "The magnetic order is undecided, since the lowest states are too close to rank with confidence. One of them has a net moment of 1.0 μB per formula unit, and the values are for another. Spins are parallel out to 1.95 Å, and opposed in all of the F1–F1 pairs at 2.71 Å and in none at 3.37 Å. The spins form (010) layers 1.2 to 6.6 Å apart, two up and two down.", "No state is clearly lower than this one, of those found from 14 collinear starts. The list's distances and energies, per magnetic atom, are from rougher runs with fewer k-points, on the structure to which parallel spins first relaxed. The order that ends lowest has half at 2.72 Å opposed. With the two compared states relaxed and with the full k-points, this state lies 0.4 meV per magnetic atom above parallel spins. That is within these runs' error. The list leaves out the state without moments, which lies at +61. The atoms that count as magnetic here are 1/3 of the F.", "This order ends lower than any in the list, after a relaxation that strains the crystal by up to 6.1% and shifts atoms by up to 0.35 Å.", "Parallel spins gain 164 meV per magnetic atom when they are relaxed from this order's own structure. The comparison of the orders is with that state."]}}